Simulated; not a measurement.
{"formula": "CaGa2P2", "space_group": "P6_3/mmc", "property": "point defect", "of": {"defect": "P vacancy"}, "method": {"name": "HSE06 supercell at one k-point, with the atoms held where r²SCAN left them after a search in PBEsol, and corrected for its size", "program": "VASP 6.6.1, with our DFT code for the band gap and the permittivities, and pydefect 0.10.1 for the correction", "known_error": "This sort of defect wasn't checked systematically, but donors' levels deeper than 0.1 eV were 0.3 eV from measured ones on average, and anion vacancies' 0.5 eV."}, "notes": ["Charges from +3 to −3 were calculated, in a supercell of 70 atoms whose images lie 10.2 Å apart. There, at one mean-value k-point, away from Γ, VASP relaxed 16 defect structures with PBEsol, and then, with r²SCAN, the best at each charge that the defect held. A relaxation stops, often at its first step in the second functional, once it is predicted to gain under 4 meV more in the first or 8 meV in the second, and that gain is counted. One that runs out of steps may have up to 50 meV left. The size correction (after Kumagai and Oba) uses a static permittivity of 15.1 to 18.1 by axis."], "caution": "Some of these results are doubtful; see the notes after them.", "values": {"host_band_gap_eV": 0.76}, "structure": {"cell": {"a": 3.84, "c": 16.398}, "sites": [["Ca", "2a", 0, 0, 0], ["Ga", "4f", "1/3", "2/3", 0.1754], ["P", "4f", "1/3", "2/3", 0.6155]], "relaxed_in": "r²SCAN", "starting_structure": "a calculated one from the Materials Project"}, "ground_state": {"method": "r²SCAN", "program": "our DFT code", "energy_above_hull_meV_per_atom": 0, "magnetic_order": "none"}, "notes_on_the_results": {"notes": ["VASP then ran HSE06 on five of the defect's structures and on the perfect cell, with the atoms held. Those are the states that were stable in r²SCAN or might become so, and the hybrid hasn't tested any other charge. The valence-band top is the perfect cell's highest level, moved by r²SCAN's step from its k-point to the true top, and the gap of 0.8 eV is HSE06's by our DFT code.", "As the Fermi level rises through the gap, the defect's charge seems to go from 0 to −1, then −3. (0/−1) isn't settled, and came out 0.09 eV above the valence-band top and 0.67 eV below the conduction-band bottom. (−1/−3) isn't settled: at a charge of −2, its hole might trap itself in so polar a crystal, and no distortion that would trap it was calculated. Whatever that state's energy, the charges −1 and −3 cross 0.70 eV above the valence-band top and 0.06 eV below the conduction-band bottom. The charge of −1 may not be stable at all, since the state at a charge of −2 may lie lower. No positive state was found to be stable in the gap (though the crossing (+1/0) lies only 0.02 eV inside the valence band).", "Counting from the valence-band top, the study from r²SCAN's energies, in the same gap, has (0/−1) at 0.06 eV; (−1/−3) unsettled at 0.59 eV. Not all of that study's levels are settled.", "At a charge of 0, with one unpaired electron and 34% of the atoms' spin on one Ga, its 3 nearest Ga (at first 2.43 Å away) move about 0.25 Å inwards, and its 3 nearest Ca (at first 2.92 Å away) move about 0.05 Å outwards. At a charge of −1, its 3 nearest Ga (at first 2.43 Å away) move about 0.4 Å inwards, and its 3 nearest Ca (at first 2.92 Å away) move by under 0.05 Å on average. At a charge of −3, its 3 nearest Ga (at first 2.43 Å away) move about 0.5 Å inwards, and its 3 nearest Ca (at first 2.92 Å away) move about 0.1 Å inwards.", "The remaining notes are on the crystal's structure and ground state.", "In r²SCAN, a gap as narrow as this crystal's is often half the real one, or less."]}, "run_times": {"this_property": ["Our DFT code, r²SCAN single point (10 atoms, 72 k-points): 7 s on 4 vCPUs (Intel Xeon Platinum 8488C).", "Our DFT code, HSE06 single point with band energies (10 atoms, 98 k-points, bands at 1 k-point): 38 s on 16 vCPUs (Intel Xeon).", "Our DFT code, r²SCAN single point with band energies (10 atoms, 128 k-points, bands at 4 k-points): 11 s on 4 vCPUs (Intel Xeon Platinum 8259CL).", "Our DFT code, r²SCAN DFPT Γ-point phonons, permittivity and Born charges with their ground state (10 atoms, 128 k-points, 784-point k-mesh for the density and further k-points of its own for the field's response): 45 s on 16 vCPUs (AMD EPYC).", "pydefect, finite-size charge corrections, 35 runs: 2 to 4 s each on 4 vCPUs, summing to 97 s.", "Its runs, timed or not, include those on the perfect crystal, and the semilocal search for the defect's structures."]}}